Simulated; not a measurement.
{"formula": "CaBr2", "space_group": "Pnnm", "property": "relaxed structure and ground state", "method": {"name": "r²SCANh", "program": "dft", "in_general": "The crystal is relaxed with density functional theory in a plane-wave PAW code, using r²SCANh, a hybrid of r²SCAN with a tenth of exact exchange, with spin. DFT starts from a learned potential's guess (PET-MAD or PET-OMat) where that lies near the starting structure, and from the starting structure too where the guess goes far. A few collinear magnetic orders are tried wherever a moment survives, and the relaxation keeps the starting symmetry unless such an order lowers it. All this is at 0 K, for perfectly ordered crystals, without zero-point energy, spin–orbit coupling, a Hubbard U or long-range dispersion forces. Here r²SCAN relaxes each crystal first and searches its magnetic orders. r²SCANh then relaxes it again on a coarser k-mesh, and its energy is corrected to the usual mesh by the change that r²SCAN shows between the two. That leaves an error of about 2 meV per atom in an insulator, and up to 20 in a metal. Where both functionals give a crystal no moments and a gap of over 0.15 eV, and r²SCAN shows that the coarser mesh displaces its structure, that is corrected in the same way."}, "structure": {"cell": {"a": 6.587, "b": 6.931, "c": 4.338}, "sites": [["Ca", "2a", 0, 0, 0], ["Br", "4g", 0.2644, 0.337, 0]], "relaxed_in": "r²SCANh", "starting_structure": "a measured one from the Crystallography Open Database", "before_relaxation": {"space_group": "Pnnm", "cell": {"a": 6.584, "b": 6.871, "c": 4.342}, "sites": [["Ca", "2a", 0, 0, 0], ["Br", "4g", 0.275, 0.325, 0]]}}, "values": {"volume_Å3_per_atom": 33.0, "density_g_per_cm3": 3.35, "formation_energy_eV_per_atom": -2.347, "band_gap_eV": 5.94, "least_direct_gap_eV": 5.94, "magnetic_order": "none"}, "measured": ["Measured at an unlisted temperature: a = 6.584 Å, b = 6.871 Å and c = 4.342 Å (Brackett et al., Journal of Inorganic and Nuclear Chemistry 25, 1295, 1963; COD 4031227). The relaxed volume is 0.8% larger. In the measured cell, the relaxed fractional coordinates put every atom within 0.11 Å of its measured place."], "notes_on_the_results": {"notes": ["Relaxed CaBr₂: space group Pnnm, 6 atoms in the primitive cell, 33.00 Å³ per atom, 3.35 g/cm³", "Neighbours: Ca has 6 Br (4 at 2.90 and 2 at 2.91 Å) [CaBr₆ octahedron, angles 83 to 97°]. Br has 3 Ca (2 at 2.90 and 1 at 2.91 Å).", "Formation energy: −2.347 eV per atom, from fcc Ca (space group Fm-3m) and solid Br₂ (space group Cmce).", "Magnetism: no moments.", "r²SCAN had relaxed the crystal to 33.00 Å³ per atom.", "Band gap (r²SCANh): 5.94 eV, direct, at Γ. On this structure r²SCAN's gap is 5.18 eV, and direct."]}, "run_times": {"this_calculation": ["r²SCAN single point, 3 runs (6 atoms): from 6 s (16 k-points) to 9 s (192 k-points) on 4 vCPUs, summing to 24 s.", "r²SCAN relaxation (6 atoms, 48 k-points, 4 steps): 8 s on 4 vCPUs (Intel Xeon).", "r²SCANh relaxation (6 atoms, 16 k-points, 2 steps): 12 s on 16 vCPUs (AMD EPYC).", "r²SCAN single point with band energies, 2 runs (6 atoms, 48 k-points): 7 s (bands at 11 k-points) and 14 s (bands at 88 k-points) on 4 vCPUs (Intel Xeon).", "r²SCANh single point with band energies (6 atoms, 45 k-points, bands at 4 k-points): 6 s on 16 vCPUs (AMD EPYC).", "Together these used 8.3 vCPU-minutes."]}}